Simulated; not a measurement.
{"formula": "La5Ge3", "space_group": "P6_3/mcm", "property": "electric field gradients and quadrupole couplings", "method": {"name": "r²SCAN", "program": "dft", "known_error": "In our tests on 74 crystals, none a known magnet or with a U, 83 quadrupole couplings lay typically 10% from the measured ones, but small ones can be far off, and in four salts with nearly degenerate d orbitals Fe's Mössbauer splittings were mostly 1.6 to 3 times too large."}, "notes": ["The gradients are for atoms at rest. Vzz is the tensor's principal value of largest size. A coupling is the size of eQVzz/h, for the isotope's tabulated quadrupole moment Q (Stone, IAEA, INDC(NDS)-0833, 2021). A site's number counts its element's sites in the structure's order.", "The gradients are those of the magnetic state, whose order, uneven filling of the orbitals or slight distortion can give a site a gradient or an asymmetry that the structure's symmetry forbids. Where it makes a site's atoms differ, the largest is given. An NQR line leaves out the hyperfine field of that order, which would split it."], "caution": "Some of these results are doubtful; see the notes after them.", "structure": {"cell": {"a": 9.028, "c": 6.955}, "sites": [["La", "4d", "1/3", "2/3", 0], ["La", "6g", 0.2502, 0, 0.25], ["Ge", "6g", 0.6091, 0, 0.25]], "relaxed_in": "r²SCAN", "starting_structure": "a calculated one from the Materials Project"}, "values": {"sites": {"La1": {"Vzz_1e21_V_per_m2": 3.61, "asymmetry": 0.0, "Vzz_axis": "along c (towards a neighbouring La)", "isotope": "139La", "quadrupole_coupling_size_MHz": 18.0, "highest_NQR_line_MHz": 3.85}, "La2": {"Vzz_1e21_V_per_m2": -12.0, "asymmetry": 0.11, "Vzz_axis": "at right angles to c (towards a neighbouring Ge)", "isotope": "139La", "quadrupole_coupling_size_MHz": 59.9, "highest_NQR_line_MHz": 12.8}, "Ge": {"Vzz_1e21_V_per_m2": 7.39, "asymmetry": 0.23, "isotope": "73Ge", "quadrupole_coupling_size_MHz": 35.0, "highest_NQR_line_MHz": 5.81}}}, "ground_state": {"method": "r²SCAN", "program": "dft", "energy_above_hull_meV_per_atom": 39, "magnetic_order": "ferromagnetic"}, "notes_on_the_results": {"notes": ["At Ge, a coarser mesh of k-points may change the gradient by up to a quarter, or by 0.04 × 10²¹ V/m² where it is small.", "The remaining notes are on the crystal's structure and ground state.", "DFT often gives a metal weak moments that the real one lacks, so this one's may not be real."]}, "run_times": {"this_property": ["r²SCAN single point with electric field gradients, 2 runs (16 atoms, spin-polarised): 53 s (252 k-points) and 55 s (441 k-points) on 16 vCPUs (AMD EPYC)."]}}